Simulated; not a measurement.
{"material": "monolayer α-In₂Se₃ (octahedral In down) on MoSi₂(110)", "family": "contacts to monolayer semiconductors", "design": {"channel": "octa-down-In2Se3", "contact": "MoSi2", "face": null}, "system": "monolayer α-In₂Se₃ (octahedral In down) on MoSi₂(110)", "channel": "α-In₂Se₃ (octahedral In down)", "contact": "MoSi₂", "contact_structure": "C11b", "contact_face": "(110)", "method": "One unstrained sheet on a slab of the contact, relaxed in r²SCAN+rVV10 by our DFT code, with 0.1 eV of Gaussian smearing, from a structure that the learned potential PET-MAD had chosen and relaxed. The Fermi level and the electrostatic potential are from r²SCAN+rVV10 single points in our DFT code. The work of separation is from r²SCAN+rVV10 single points on the whole and its two parts, in our DFT code. The free sheet's HSE06 band edges, from our DFT code, with corrections for spin–orbit coupling and the k-mesh from r²SCAN+rVV10 in VASP 6.6.1 (our patched build), are placed by the electrostatic potential at the sheet's innermost atoms. The values are the cells' weighted mean. The sheet can shift the work function even of this contact's underside, so that is taken from a single point on each bare slab, with the contact's atoms left in place, in r²SCAN+rVV10 in our DFT code. The change in the vacuum level is counted from that bare underside too, so it includes any change that the sheet makes by moving the contact's top atoms.", "check_against_measurements": {"summary": "Against published spectra of 18 monolayers on clean conductors (such as those of Bruix et al.), hole barriers were 0.20 eV off (root mean square, and 0.64 at worst), and the change from one channel to another 0.13 eV off, while three monolayer transistors' electron barriers (Xing et al. and Liu et al.) were 0.16 to 0.63 eV under the calculated ones. The change from one contact to another is much less sure: in those spectra it was 0.23 eV off, no better than predicting no change (0.20), and in devices, mostly of thicker flakes that were calculated as one sheet, it was 0.34 eV off against 0.42, a gain that rests on one laboratory's series, with only 5 of 14 large calculated changes measured at half their size or more. One more measured contact gave no result, as its relaxation didn't settle. A later comparison, with one spectrum each of MoSSe, WSSe, PtTe₂, phosphorene, arsenene and PbI₂ (such as that of Sakano et al.), was worse: their hole barriers were 0.38 eV off (0.73 for phosphorene), and a change of channel 0.41 eV, against 0.73 for predicting none. Beyond those, only the dichalcogenides of Mo and W, PtSe₂, InSe and GaSe were compared. The other properties, the metallic compounds and most of the other contacts weren't.", "properties": {"electron barrier": {"bar": "missed, with an error of 0.23 eV in a change of contact in spectra, against 0.20 for predicting no change, though it met the bar in devices and, over all the spectra, for a change of channel", "least_change_taken_as_resolved": "0.45 eV"}, "hole barrier": {"bar": "missed, with an error of 0.23 eV in a change of contact in spectra, against 0.20 for predicting no change, though it met the bar in devices and, over all the spectra, for a change of channel", "least_change_taken_as_resolved": "0.45 eV"}}, "failed": {"a barrier's change between two contacts, against spectra": "an error in a change of 0.23 eV, against a bar of 0.40 and 0.20 for predicting no change, though it beat that against devices"}}, "limits": "This is an ideal, clean and static contact to an undoped sheet, unlike a metal that is evaporated straight onto one. The free sheet's edges are moved rigidly, which leaves out the contact's screening of the gap and the mixing of their states. Barriers read from transistors can be far lower. Only pure Fe, Co and Ni have spin, and no charge density wave is looked for, though a contact's free top layer can relax into one. A thin slab's work function and the change in its vacuum level swing with its thickness, and the sheet can settle differently on each slab. Here the two slabs' changes are 0.03 eV apart (0.7% of the work function).", "notes": ["its edges are moved with the potential at its middle, so once carriers enter a band that lies on one side, the barriers can be off by about 0.3 eV"], "caution": "Some of these results are doubtful; see the notes after them.", "definitions": "The electron barrier is the sheet's conduction edge less the Fermi level, and the hole barrier the Fermi level less its valence edge. The spacing is between the two facing planes of atoms. The work of separation parts the two without letting either relax.", "free_sheet": {"structure": "α", "lattice_A": [4.028, 4.028], "ionisation_energy_eV": 6.893, "electron_affinity_eV": 5.355}, "values": {"electron_barrier_eV": -0.558, "hole_barrier_eV": 2.096, "work_function_of_slab_underside_eV": 4.249, "vacuum_level_change_on_adding_sheet_eV": -0.378, "rigid_work_of_separation_J_per_m2": 1.163, "spacing_between_outer_planes_A": 2.514}, "cells": [{"contact_thickness": "4 planes", "contact_strains": [0.0314, 0.0289], "area_A2": 56.2, "weight": 0.5, "values": {"electron_barrier_eV": -0.554, "hole_barrier_eV": 2.092, "work_function_of_slab_underside_eV": 4.267, "vacuum_level_change_on_adding_sheet_eV": -0.392, "rigid_work_of_separation_J_per_m2": 1.147, "spacing_between_outer_planes_A": 2.509}, "largest_force_eV_per_A": 0.011, "structure_from_learned_potential": {"cell_A": [[8.056, 0.0, 0.0], [-4.028, 6.976, 0.0], [0.0, 0.0, 30.046]], "symbols": ["Se", "In", "Se", "In", "Se", "Se", "In", "Se", "In", "Se", "Se", "In", "Se", "In", "Se", "Se", "In", "Se", "In", "Se", "Mo", "Mo", "Mo", "Si", "Si", "Si", "Si", "Si", "Si", "Mo", "Mo", "Mo", "Si", "Si", "Si", "Si", "Si", "Si", "Mo", "Mo", "Mo", "Si", "Si", "Si", "Si", "Si", "Si", "Mo", "Mo", "Mo", "Si", "Si", "Si", "Si", "Si", "Si"], "positions_A": [[-0.619, 1.118, 23.042], [-0.672, 3.423, 21.796], [-0.577, 3.499, 19.247], [1.349, 2.34, 17.464], [-0.523, 0.874, 16.151], [-2.66, 4.636, 23.012], [-2.604, 6.969, 21.808], [-2.705, 7.052, 19.263], [-0.744, 5.969, 17.665], [-2.696, 4.667, 16.364], [3.398, 1.193, 23.046], [3.342, 3.524, 21.805], [3.337, 3.426, 19.257], [5.554, 2.329, 17.674], [3.55, 1.438, 16.141], [1.319, 4.635, 23.04], [1.366, 6.968, 21.842], [1.341, 6.986, 19.273], [3.281, 5.701, 17.724], [1.041, 4.697, 16.136], [-0.035, 0.06, 13.65], [3.998, 2.276, 13.643], [0.056, 4.649, 13.644], [5.388, 4.621, 13.819], [1.349, 6.964, 13.61], [1.351, 2.314, 13.601], [6.672, 2.395, 13.665], [2.764, 4.687, 13.623], [2.616, -0.043, 13.622], [2.014, 5.814, 11.436], [2.014, 1.163, 11.436], [-2.014, 3.488, 11.436], [3.364, 3.475, 11.463], [-0.664, 5.8, 11.463], [-0.664, 1.149, 11.463], [4.692, 1.176, 11.463], [0.664, 3.502, 11.463], [-3.364, 5.827, 11.463], [0.0, 4.651, 9.24], [0.0, 0.0, 9.24], [4.028, 2.326, 9.24], [1.35, 2.312, 9.195], [5.378, 4.638, 9.195], [1.35, 6.963, 9.195], [2.678, 0.013, 9.195], [6.705, 2.339, 9.195], [2.678, 4.664, 9.195], [-2.014, 3.488, 7.078], [2.014, 5.814, 7.078], [2.014, 1.163, 7.078], [-0.664, 1.149, 7.0], [3.364, 3.475, 7.0], [-0.664, 5.8, 7.0], [-3.364, 5.827, 7.0], [4.692, 1.176, 7.0], [0.664, 3.502, 7.0]]}, "structure_after_dft": {"cell_A": [[8.056, 0.0, 0.0], [-4.028, 6.976, 0.0], [0.0, 0.0, 30.046]], "symbols": ["Se", "In", "Se", "In", "Se", "Se", "In", "Se", "In", "Se", "Se", "In", "Se", "In", "Se", "Se", "In", "Se", "In", "Se", "Mo", "Mo", "Mo", "Si", "Si", "Si", "Si", "Si", "Si", "Mo", "Mo", "Mo", "Si", "Si", "Si", "Si", "Si", "Si", "Mo", "Mo", "Mo", "Si", "Si", "Si", "Si", "Si", "Si", "Mo", "Mo", "Mo", "Si", "Si", "Si", "Si", "Si", "Si"], "positions_A": [[-0.628, 1.131, 23.046], [-0.69, 3.431, 21.78], [-0.616, 3.502, 19.227], [1.329, 2.345, 17.464], [-0.556, 0.887, 16.157], [-2.677, 4.65, 22.999], [-2.615, 6.987, 21.8], [-2.731, 7.035, 19.252], [-0.728, 5.918, 17.696], [-2.726, 4.691, 16.291], [3.392, 1.198, 23.04], [3.335, 3.524, 21.789], [3.336, 3.406, 19.238], [5.493, 2.325, 17.636], [3.492, 1.38, 16.124], [1.306, 4.622, 23.038], [1.366, 6.96, 21.847], [1.321, 7.004, 19.285], [3.274, 5.727, 17.769], [1.085, 4.708, 16.122], [-0.034, 0.056, 13.654], [4.003, 2.288, 13.63], [0.036, 4.652, 13.628], [5.401, 4.604, 13.858], [1.333, 6.977, 13.601], [1.342, 2.329, 13.592], [6.674, 2.392, 13.695], [2.765, 4.682, 13.66], [2.615, -0.042, 13.658], [2.014, 5.814, 11.44], [2.014, 1.163, 11.44], [-2.014, 3.488, 11.44], [3.364, 3.475, 11.47], [-0.664, 5.8, 11.47], [-0.664, 1.149, 11.47], [4.692, 1.176, 11.47], [0.664, 3.502, 11.47], [-3.364, 5.827, 11.47], [0.0, 4.651, 9.23], [0.0, 0.0, 9.23], [4.028, 2.326, 9.23], [1.35, 2.312, 9.198], [5.378, 4.638, 9.198], [1.35, 6.963, 9.198], [2.678, 0.013, 9.198], [6.705, 2.339, 9.198], [2.678, 4.664, 9.198], [-2.014, 3.488, 7.078], [2.014, 5.814, 7.078], [2.014, 1.163, 7.078], [-0.664, 1.149, 7.0], [3.364, 3.475, 7.0], [-0.664, 5.8, 7.0], [-3.364, 5.827, 7.0], [4.692, 1.176, 7.0], [0.664, 3.502, 7.0]]}}, {"contact_thickness": "5 planes", "contact_strains": [0.0314, 0.0289], "area_A2": 56.2, "weight": 0.5, "values": {"electron_barrier_eV": -0.563, "hole_barrier_eV": 2.101, "work_function_of_slab_underside_eV": 4.232, "vacuum_level_change_on_adding_sheet_eV": -0.363, "rigid_work_of_separation_J_per_m2": 1.179, "spacing_between_outer_planes_A": 2.518}, "largest_force_eV_per_A": 0.038, "structure_from_learned_potential": {"cell_A": [[8.056, 0.0, 0.0], [-4.028, 6.976, 0.0], [0.0, 0.0, 32.292]], "symbols": ["Se", "In", "Se", "In", "Se", "Se", "In", "Se", "In", "Se", "Se", "In", "Se", "In", "Se", "Se", "In", "Se", "In", "Se", "Mo", "Mo", "Mo", "Si", "Si", "Si", "Si", "Si", "Si", "Mo", "Mo", "Mo", "Si", "Si", "Si", "Si", "Si", "Si", "Mo", "Mo", "Mo", "Si", "Si", "Si", "Si", "Si", "Si", "Mo", "Mo", "Mo", "Si", "Si", "Si", "Si", "Si", "Si", "Mo", "Mo", "Mo", "Si", "Si", "Si", "Si", "Si", "Si"], "positions_A": [[-0.622, 1.119, 25.288], [-0.677, 3.424, 24.042], [-0.578, 3.502, 21.493], [1.349, 2.339, 19.709], [-0.524, 0.875, 18.393], [-2.665, 4.638, 25.258], [-2.607, 6.97, 24.053], [-2.708, 7.054, 21.508], [-0.746, 5.971, 19.913], [-2.7, 4.67, 18.615], [3.394, 1.195, 25.292], [3.338, 3.525, 24.052], [3.334, 3.429, 21.502], [5.551, 2.331, 19.925], [3.552, 1.441, 18.383], [1.315, 4.636, 25.286], [1.363, 6.969, 24.09], [1.339, 6.988, 21.519], [3.273, 5.703, 19.966], [1.035, 4.696, 18.38], [-0.035, 0.06, 15.889], [3.998, 2.276, 15.883], [0.055, 4.649, 15.884], [5.389, 4.618, 16.076], [1.348, 6.964, 15.859], [1.35, 2.316, 15.85], [6.672, 2.394, 15.914], [2.764, 4.686, 15.872], [2.615, -0.044, 15.871], [2.014, 5.814, 13.677], [2.014, 1.163, 13.677], [-2.014, 3.488, 13.677], [3.364, 3.475, 13.704], [-0.664, 5.8, 13.704], [-0.664, 1.149, 13.704], [4.692, 1.176, 13.704], [0.664, 3.502, 13.704], [-3.364, 5.827, 13.704], [0.0, 4.651, 11.46], [0.0, 0.0, 11.46], [4.028, 2.326, 11.46], [1.35, 2.312, 11.452], [5.378, 4.638, 11.452], [1.35, 6.963, 11.452], [2.678, 0.013, 11.452], [6.705, 2.339, 11.452], [2.678, 4.664, 11.452], [-2.014, 3.488, 9.243], [2.014, 5.814, 9.243], [2.014, 1.163, 9.243], [-0.664, 1.149, 9.203], [3.364, 3.475, 9.203], [-0.664, 5.8, 9.203], [-3.364, 5.827, 9.203], [4.692, 1.176, 9.203], [0.664, 3.502, 9.203], [4.028, 2.326, 7.085], [0.0, 4.651, 7.085], [0.0, 0.0, 7.085], [1.35, 6.963, 7.0], [1.35, 2.312, 7.0], [5.378, 4.638, 7.0], [2.678, 4.664, 7.0], [2.678, 0.013, 7.0], [-1.35, 2.339, 7.0]]}, "structure_after_dft": {"cell_A": [[8.056, 0.0, 0.0], [-4.028, 6.976, 0.0], [0.0, 0.0, 32.292]], "symbols": ["Se", "In", "Se", "In", "Se", "Se", "In", "Se", "In", "Se", "Se", "In", "Se", "In", "Se", "Se", "In", "Se", "In", "Se", "Mo", "Mo", "Mo", "Si", "Si", "Si", "Si", "Si", "Si", "Mo", "Mo", "Mo", "Si", "Si", "Si", "Si", "Si", "Si", "Mo", "Mo", "Mo", "Si", "Si", "Si", "Si", "Si", "Si", "Mo", "Mo", "Mo", "Si", "Si", "Si", "Si", "Si", "Si", "Mo", "Mo", "Mo", "Si", "Si", "Si", "Si", "Si", "Si"], "positions_A": [[-0.627, 1.128, 25.292], [-0.694, 3.427, 24.029], [-0.611, 3.514, 21.477], [1.332, 2.343, 19.721], [-0.553, 0.893, 18.406], [-2.676, 4.65, 25.251], [-2.613, 6.985, 24.046], [-2.738, 7.034, 21.498], [-0.73, 5.938, 19.935], [-2.724, 4.698, 18.538], [3.392, 1.198, 25.287], [3.336, 3.526, 24.038], [3.339, 3.414, 21.486], [5.5, 2.336, 19.895], [3.506, 1.398, 18.377], [1.304, 4.621, 25.282], [1.365, 6.959, 24.091], [1.321, 7.008, 21.528], [3.263, 5.727, 19.999], [1.071, 4.702, 18.375], [-0.034, 0.056, 15.89], [4.0, 2.285, 15.871], [0.041, 4.654, 15.868], [5.404, 4.603, 16.11], [1.338, 6.974, 15.845], [1.343, 2.325, 15.836], [6.675, 2.394, 15.938], [2.762, 4.687, 15.9], [2.616, -0.037, 15.897], [2.014, 5.814, 13.681], [2.014, 1.163, 13.681], [-2.014, 3.488, 13.681], [3.364, 3.475, 13.712], [-0.664, 5.8, 13.712], [-0.664, 1.149, 13.712], [4.692, 1.176, 13.712], [0.664, 3.502, 13.712], [-3.364, 5.827, 13.712], [0.0, 4.651, 11.458], [0.0, 0.0, 11.458], [4.028, 2.326, 11.458], [1.35, 2.312, 11.461], [5.378, 4.638, 11.461], [1.35, 6.963, 11.461], [2.678, 0.013, 11.461], [6.705, 2.339, 11.461], [2.678, 4.664, 11.461], [-2.014, 3.488, 9.236], [2.014, 5.814, 9.236], [2.014, 1.163, 9.236], [-0.664, 1.149, 9.205], [3.364, 3.475, 9.205], [-0.664, 5.8, 9.205], [-3.364, 5.827, 9.205], [4.692, 1.176, 9.205], [0.664, 3.502, 9.205], [4.028, 2.326, 7.087], [0.0, 4.651, 7.087], [0.0, 0.0, 7.087], [1.35, 6.963, 7.004], [1.35, 2.312, 7.004], [5.378, 4.638, 7.004], [2.678, 4.664, 7.004], [2.678, 0.013, 7.004], [-1.35, 2.339, 7.004]]}}], "notes_on_the_results": {"notes": ["the sheet is polar, so its ionisation energy and affinity are those of the side that faces the contact; on the free sheet's far side the vacuum level differs from that side's by −1.36 eV, in r²SCAN+rVV10", "in the slab's own method the sheet's conduction edge lies at −0.69 eV from the Fermi level, so with 0.1 eV of smearing electrons enter that band and hold the Fermi level there; the electron barrier uses HSE06's edge with its spin–orbit shift, which lies at +0.13 eV from that one", "the sheet is chemically bound, by over 1 J/m², so mixed states may lie in its gap, and the barriers only say where the free sheet's edges would lie"]}, "run_times": ["starting structure from the learned potential PET-MAD, 2 runs (56 to 65 atoms): 47 to 50 s each on 16 vCPUs (AMD EPYC).", "r²SCAN+rVV10 relaxation in our DFT code, 2 runs (56 to 65 atoms): 172 to 304 s each on 16 vCPUs (AMD EPYC, Intel Xeon).", "r²SCAN+rVV10 single point in our DFT code, 2 runs (56 to 65 atoms): 109 to 196 s each on 16 vCPUs (AMD EPYC).", "r²SCAN+rVV10 single points on the whole and its two parts in our DFT code, 2 runs (56 to 65 atoms): 136 to 143 s each on 16 vCPUs (AMD EPYC, Intel Xeon).", "single point in r²SCAN+rVV10, in our DFT code, 2 runs (36 to 45 atoms): 54 to 146 s each on 8 vCPUs (Intel Xeon)."]}